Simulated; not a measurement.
{"formula": "Ca2RhIr3", "space_group": "R-3m", "property": "electric field gradients and quadrupole couplings", "method": {"name": "r²SCAN", "program": "dft", "known_error": "These runs use the DFT code's usual PAW data, as the ground state did."}, "notes": ["The gradients are for atoms at rest. Vzz is the tensor's principal value of largest size. A coupling is the size of eQVzz/h, for the isotope's tabulated quadrupole moment Q (Stone, IAEA, INDC(NDS)-0833, 2021).", "Spin–orbit coupling is left out, which can move the gradients at and beside Ir. In our tests it moved some heavy elements' by next to nothing, and Bi's in Bi₂Se₃ by over half.", "The gradients are those of the magnetic state, whose order, uneven filling of the orbitals or slight distortion can give a site a gradient or an asymmetry that the structure's symmetry forbids. Where it makes a site's atoms differ, the largest is given. An NQR line leaves out the hyperfine field of that order, which would split it."], "caution": "Some of these results are doubtful; see the notes after them.", "structure": {"cell": {"a": 5.279, "c": 13.226}, "sites": [["Ca", "6c", 0, 0, 0.3759], ["Rh", "3a", 0, 0, 0], ["Ir", "9d", 0.5, 0, 0.5]], "relaxed_in": "r²SCAN", "starting_structure": "a calculated one from the Alexandria database"}, "values": {"sites": {"Ca": {"Vzz_1e21_V_per_m2": -0.2, "asymmetry": 0.0, "isotope": "43Ca", "quadrupole_coupling_size_MHz": 0.195, "highest_NQR_line_MHz": 0.042}, "Rh": {"Vzz_1e21_V_per_m2": -4.96, "asymmetry": 0.0}, "Ir": {"Vzz_1e21_V_per_m2": -14.9, "asymmetry": 0.41, "Vzz_axis": "at 35° to its shortest bond (to Ir)", "isotope": "191Ir", "quadrupole_coupling_size_MHz": 293, "highest_NQR_line_MHz": 151}}}, "ground_state": {"method": "r²SCAN", "program": "dft", "energy_above_hull_meV_per_atom": 8, "magnetic_order": "antiferromagnetic", "kind_of_order_is_decided_in_this_method": false}, "notes_on_the_results": {"notes": ["By Löwdin's projections in the DFT code, Ir's d orbitals hold 7.98 electrons, and dxy + dx²−y² − (dxz + dyz)/2 − dz² is +0.36, with z along the axis of Vzz. These counts move charge from anions to cations, so they compare only between sites with like neighbours, and to about 0.03 electron. A positive imbalance makes Vzz more positive, but uneven p orbitals, which aren't counted, often outweigh it.", "The gradient at Ir is less sure than the known error says.", "At Ca and Rh, a coarser mesh of k-points may change the gradient by up to a quarter, or by 0.04 × 10²¹ V/m² where it is small.", "The remaining notes are on the crystal's structure and ground state.", "The magnetic order is undecided, since the lowest states are too close to rank with confidence. DFT often gives a metal weak moments that the real one lacks, so this one's may not be real.", "Spin–orbit coupling takes the ground state's density of states at the Fermi level from 0.72 to 0.88 per eV per atom. So large a change may come from a sharp peak, and is then unreliable.", "The moments vanish in a run with spin–orbit coupling, so the magnetic order that is given may exist only without it."]}, "run_times": {"this_property": ["r²SCAN single point with electric field gradients (12 atoms, 864 k-points, spin-polarised): 29 s on 16 vCPUs (AMD EPYC).", "r²SCAN single point with electric field gradients on a coarser k-mesh as a check (12 atoms, 500 k-points, spin-polarised): 5.9 min on 4 vCPUs (Intel Xeon).", "r²SCAN single point (12 atoms, 512 k-points, spin-polarised): 27 s on 16 vCPUs (AMD EPYC).", "Together these used 39 vCPU-minutes."]}}